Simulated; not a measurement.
{"formula": "Fe3Ir", "space_group": "Fm-3m", "property": "surface energy and work function", "of": {"face": "(1 0 0)", "termination": "half a plane of Fe, with FeIr at 1.47 Å beneath it as cut"}, "method": {"name": "r²SCAN on a slab", "program": "dft", "known_error": "In our r²SCAN tests on four faces of Fe and Ni, work functions were 0.25 to 1.0 eV too low, and Fe's mean surface energy matched measurement; other magnets' are untested."}, "notes": ["The slab was started in the crystal's magnetic order, and no other was tried at the face.", "The surface stress is rough: in our test on one face of a metal, it went from 0.8 to 1.9 N/m with the mesh and the thickness.", "The moments are sizes, for each element's outermost atoms, however deep those lie. Each is within a sphere whose radius is about 0.4 of its atom's shortest bond, so a change in that bond at the face changes the value by that alone.", "The cut leaves half of one plane on each side, and a face that ends in a whole plane can have very different values.", "The cut breaks 46.2 Fe–Fe (2.55 to 2.94 Å) and 34.7 Fe–Ir (2.55 to 2.94 Å) bonds per nm², for the two new faces together.", "The slab is bare and stoichiometric. A learned potential (PET-OMat) chose its cut and starting positions, from which r²SCAN relaxed it. A reconstruction may have been missed, and no other thickness was tried.", "The values leave out spin–orbit coupling.", "The remaining notes are on the crystal's structure and ground state.", "r²SCAN puts the magnetic metals Cr, Fe and Co too low in energy beside many of their compounds, so one that has been made can seem unstable, most of all where that element is among its competing phases.", "The magnetic orders were compared without spin–orbit coupling, which is strong on Ir, and can change which is lowest.", "r²SCAN can give a metal moments that are too large, or that the real one lacks, and can choose the wrong order."], "caution": "Some of these results are doubtful; see the notes after them.", "values": {"surface_energy_J_per_m2": 2.89, "work_function_eV": 3.71, "tensile_surface_stress_averaged_over_directions_N_per_m": 2.2, "outer_atoms_move_out_from_slab_middle_A": {"Fe": -0.11}, "moment_within_spheres_of_topmost_atoms_μB": {"Fe": 3.23, "Ir": 0.91}, "their_moment_within_spheres_in_the_crystal_μB": {"Fe": 3.08, "Ir": 0.9}}, "structure": {"cell": {"a": 5.882}, "sites": [["Fe", "4a", 0, 0, 0], ["Fe", "8c", 0.25, 0.25, 0.25], ["Ir", "4b", 0.5, 0.5, 0.5]], "relaxed_in": "r²SCAN", "starting_structure": "a calculated one from the Alexandria database", "slab": {"atoms": 32, "thickness_A": 11.8, "surface_cell": {"a": 4.16, "b": 8.32, "gamma": 90.0}}}, "ground_state": {"method": "r²SCAN", "program": "dft", "energy_above_hull_meV_per_atom": 7, "magnetic_order": "ferromagnetic"}, "notes_on_the_results": {"notes": ["Those differ slightly, which adds to the error of any difference between the runs, and can by itself fail a check.", "Another cut of this face gives 2.81 J/m², as the mean of its two sides.", "The remaining notes are on the crystal's structure and ground state.", "The crystal lies 7 meV per atom above another structure of this formula, one built by analogy with a form of Fe₃Co, in space group P4/mmm."]}, "run_times": {"this_property": ["The learned potential PET-OMat, first guess at the structure, which DFT may not use (4 atoms): 8 s on 4 vCPUs (AMD EPYC).", "The learned potential PET-OMat, screening and relaxations of candidate slabs, 3 runs (at most 96 atoms): from 28 s (1 face) to 41 s (7 faces) on 16 vCPUs, summing to 1.8 min.", "r²SCAN relaxation in a fixed cell, 4 runs (spin-polarised, cell with vacuum): from 17 s (12 atoms, 81 k-points, 4 steps) to 2.3 min (32 atoms, 45 k-points, 6 steps) on 16 vCPUs (AMD EPYC), summing to 3.9 min.", "r²SCAN single point, 6 runs (spin-polarised): from 18 s (12 atoms, 169 k-points, cell with vacuum) to 1.8 min (32 atoms, 91 k-points, cell with vacuum) on 16 vCPUs (AMD EPYC), summing to 5.8 min.", "r²SCAN single point, 3 runs (4 atoms, spin-polarised): from 58 s (3,887 k-points) to 2.0 min (4,160 k-points) on 4 vCPUs (AMD EPYC), summing to 4.0 min.", "r²SCAN relaxation in a fixed cell (16 atoms, 81 k-points, spin-polarised, cell with vacuum, 6 steps): 8.0 min on 16 vCPUs (AMD EPYC).", "r²SCAN single point (16 atoms, 169 k-points, spin-polarised, cell with vacuum): 2.1 min on 16 vCPUs (AMD EPYC).", "Together these used 6.0 vCPU-hours.", "These runs were for 5 cuts of its faces together."]}}